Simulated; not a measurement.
{"formula": "La20Cu9O40", "space_group": "P-1", "property": "magnetic ground state among collinear orders", "method": {"name": "r²SCAN", "program": "dft", "known_error": "On insulators without a U in our tests, it told rightly whether a magnet has a net moment or is an antiferromagnet in 124 of 135, missed measured ordered moments by 0.4 μB on average, and gave an order to 9 of 22 that really have none. Its competing phases and elements may have used any of our builds. Put on one zero, their energies agreed within 0.13 meV per atom in nine of ten, but about one magnetic run in fifty ended in another state."}, "notes": ["The moments are spins alone, and a site's is that within a sphere whose radius is about 0.4 of its atom's shortest bond.", "A label such as Cu1 counts that element's sites, in the structure's order."], "caution": "Some of these results are doubtful; see the notes after them.", "structure": {"cell": {"a": 8.925, "b": 10.328, "c": 11.635, "alpha": 99.56, "beta": 109.8, "gamma": 104.05}, "sites": [["La", "2i", 0.0101, 0.3107, 0.9796], ["La", "2i", 0.0162, 0.7989, 0.4879], ["La", "2i", 0.1745, 0.5817, 0.3203], ["La", "2i", 0.1847, 0.0874, 0.8166], ["La", "2i", 0.2031, 0.7002, 0.7703], ["La", "2i", 0.2227, 0.2142, 0.287], ["La", "2i", 0.3769, 0.9837, 0.109], ["La", "2i", 0.381, 0.4907, 0.6167], ["La", "2i", 0.4064, 0.1106, 0.5798], ["La", "2i", 0.4218, 0.6125, 0.0893], ["Cu", "1a", 0, 0, 0], ["Cu", "2i", 0.202, 0.8998, 0.301], ["Cu", "2i", 0.1999, 0.3998, 0.8003], ["Cu", "2i", 0.4, 0.2979, 0.0988], ["Cu", "2i", 0.4017, 0.8032, 0.601], ["O", "2i", 0.0015, 0.2426, 0.7424], ["O", "2i", 0.0615, 0.5374, 0.8938], ["O", "2i", 0.0929, 0.3478, 0.3746], ["O", "2i", 0.0968, 0.9549, 0.1544], ["O", "2i", 0.1079, 0.4453, 0.65], ["O", "2i", 0.1196, 0.0649, 0.4238], ["O", "2i", 0.1347, 0.8591, 0.9029], ["O", "2i", 0.1943, 0.1563, 0.0548], ["O", "2i", 0.2144, 0.6535, 0.5506], ["O", "2i", 0.2601, 0.9413, 0.6892], ["O", "2i", 0.289, 0.7497, 0.171], ["O", "2i", 0.2931, 0.3566, 0.9541], ["O", "2i", 0.3069, 0.8424, 0.4465], ["O", "2i", 0.3162, 0.4563, 0.228], ["O", "2i", 0.3349, 0.2612, 0.7068], ["O", "2i", 0.3965, 0.5586, 0.8564], ["O", "2i", 0.4086, 0.043, 0.3452], ["O", "2i", 0.4625, 0.3392, 0.4938], ["O", "2i", 0.4779, 0.1412, 0.971], ["O", "2i", 0.4938, 0.7593, 0.7538]], "relaxed_in": "r²SCAN", "starting_structure": "a calculated one from the Materials Project"}, "values": {"magnetic_order": "antiferromagnetic", "kind_of_order_is_decided_in_this_method": true, "net_moment_μB_per_formula_unit": 0.0, "site_moments_μB": {"Cu1": [0.46, -0.46], "Cu2": [0.35, -0.35], "Cu3": [0.43, -0.43], "Cu4": [0.44, -0.44], "O5": [0.07, -0.07]}, "list_of_orders": [{"order": "spins opposed in all of the Cu2–Cu5 pairs at 3.77 Å, all of the Cu3–Cu4 pairs at 3.77 Å, all of the Cu1–Cu4 pairs at 3.79 Å, all of the Cu2–Cu3 pairs at 3.79 Å and none of the Cu2–Cu4 pairs at 7.05 Å", "energy_meV_per_magnetic_atom": 0}, {"order": "spins opposed in all of the Cu2–Cu5 pairs at 3.77 Å, all of the Cu3–Cu4 pairs at 3.77 Å, all of the Cu1–Cu4 pairs at 3.79 Å, all of the Cu2–Cu3 pairs at 3.79 Å and all of the Cu2–Cu4 pairs at 7.05 Å", "energy_meV_per_magnetic_atom": 0.4}, {"order": "spins opposed in all of the Cu3–Cu4 pairs at 3.77 Å, all of the Cu1–Cu4 pairs at 3.79 Å, all of the Cu2–Cu3 pairs at 3.79 Å and none of the Cu2–Cu4 pairs at 7.05 Å", "energy_meV_per_magnetic_atom": 4.2}, {"order": "the ground state's order (spins opposed in all of the Cu3–Cu4 pairs at 3.77 Å, all of the Cu1–Cu4 pairs at 3.79 Å, all of the Cu2–Cu3 pairs at 3.79 Å and all of the Cu2–Cu4 pairs at 7.05 Å)", "energy_meV_per_magnetic_atom": 5.1}]}, "ground_state": {"method": "r²SCAN", "program": "dft", "energy_above_hull_meV_per_atom": 33}, "notes_on_the_results": {"notes": ["By their coarse meshes of k-points, the list's energies can be several meV off.", "Spins are opposed in all of the Cu1–Cu4 pairs at 3.77 Å and in all of the Cu3–Cu4 pairs at 3.78 Å. The pairs that O bridges at over 140° are Cu–O–Cu at 3.79 Å (172 to 175°), all opposed.", "This is the lowest state found from 53 collinear starts. The list's distances and energies, per magnetic atom, are from rougher runs with fewer k-points, on the structure relaxed from parallel spins. With the two compared states relaxed and with the full k-points, this state lies 4.4 meV per magnetic atom below the state that parallel spins led to. The order that is lowest in the list ends 4.4 meV per magnetic atom above this one. Some spins of a parallel start turned over by themselves, so there is no relaxed parallel state to compare with. The list leaves out further states, from +6.7 up. The atoms that count as magnetic here are 7/9 of the Cu.", "Without a U, the gap in r²SCAN of a compound with moments on an open d shell can be several times too narrow."]}}